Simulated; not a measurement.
{"series": "Knocking Al, kicked with any ligands of its own, off bare Al(100), along the normal, after a modification (24 in the cell, or 18.9 per nm²)", "what_changes": "the modifier, and with it the site", "about": "These values are gathered from the members' own records, and the series may have further members that aren't given here. A pair of members is compared in the methods that have both. The methods disagree on it if two put it in opposite orders, each by more than any stated margin, and it's otherwise too close to tell if one is within that margin. Signs are counted likewise. A percentage is null where the mean size is within the margin. Agreement between methods doesn't show that they're right.", "quantities": [{"quantity": "the least kick that takes it off, in eV", "methods_and_checks": ["Molecular dynamics in r²SCAN in VASP, on few k-points, with each threshold found to within 3%. Where surfaces are compared, each has one site, chosen for its few bonds to the host, and beside a foreign atom if any is. It needn't be the easiest site. A group's atoms all get the same velocity, and the threshold for a recoil of just one of them could be quite different. A sample was searched again in other functionals. Three thresholds in r²SCAN were checked against electron-beam damage. A threshold's largest part is the energy to free an atom, which was checked by 24 elements' cohesive energies, without zero-point or spin–orbit terms. In r²SCAN those are a mean of 0.36 eV (6%) off, and the differences between elements 0.51 eV (25%), of which 94% have the right sign. The three thresholds meet the marks that were set beforehand, but those differences miss theirs, of 20%, so a comparison between elemental solids is rough."], "members": [{"member": "added Cl: AlCl₂ from atom 61, with 2 bonds to Cl", "note": "AlCl₃ leaves. Its own record lists doubts.", "r²SCAN": 2.29}, {"member": "added F: AlF from atom 47, with 4 bonds to F", "r²SCAN": 9.95}]}, {"quantity": "the frozen removal energy, in eV", "methods_and_checks": ["In VASP, on few k-points. The energy to take the kicked atoms far away with every atom frozen, theirs and the slab's, as single points on the r²SCAN structure. The slab and the free atoms are each neutral, and each the lowest that a few starting spins led to. The other methods start from r²SCAN's electronic states, and only rVV10 has long-range dispersion. Nothing relaxes, so it's more than a desorption energy. It can't be measured."], "members": [{"member": "added Cl: AlCl₂ from atom 61, with 2 bonds to Cl", "note": "Its own record lists doubts.", "r²SCAN": 2.4, "r²SCAN+rVV10": 2.78, "PBEsol": 2.41, "RPBE": 1.44}, {"member": "added F: AlF from atom 47, with 4 bonds to F", "r²SCAN": 8.1, "r²SCAN+rVV10": 8.28, "PBEsol": 7.54, "RPBE": 6.44}], "agreement": {"margin": 0.1, "all methods": {"on_each_member's_sign": {"agree": 2, "disagree": 0}, "on_each_pair's_order": {"agree": 1, "disagree": 0}}, "r²SCAN+rVV10 against r²SCAN": {"on_each_member's_sign": {"agree": 2, "disagree": 0}, "on_each_pair's_order": {"agree": 1, "disagree": 0}, "mean_difference": 0.28, "mean_absolute_difference_as_percent_of_the_mean_size": 5.3, "mean_absolute_difference_in_changes_between_members_as_percent_of_their_mean_size": 3.5}, "PBEsol against r²SCAN": {"on_each_member's_sign": {"agree": 2, "disagree": 0}, "on_each_pair's_order": {"agree": 1, "disagree": 0}, "mean_difference": -0.275, "mean_absolute_difference_as_percent_of_the_mean_size": 5.4, "mean_absolute_difference_in_changes_between_members_as_percent_of_their_mean_size": 10.0}, "RPBE against r²SCAN": {"on_each_member's_sign": {"agree": 2, "disagree": 0}, "on_each_pair's_order": {"agree": 1, "disagree": 0}, "mean_difference": -1.31, "mean_absolute_difference_as_percent_of_the_mean_size": 25.0, "mean_absolute_difference_in_changes_between_members_as_percent_of_their_mean_size": 12.3}}}]}